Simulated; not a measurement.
{"formula": "CePtAl2", "space_group": "Cmcm", "property": "magnetic moments under pressure", "method": {"name": "r²SCAN, from cells of slightly less and more volume with the shape and atoms relaxed, at 0 K", "program": "dft", "known_error": "In our tests of r²SCAN on three strongly magnetic metals, the net moment's fall with pressure was within 12% of the measured one in two of them, but three times too small in YFe₂, and in 29 crystals whose d ln m/d ln V was 1 or more, another meta-GGA found no magnetic order in half, and typically differed by a factor of two in the rest."}, "notes": ["The values leave out spin–orbit coupling.", "The remaining notes are on the crystal's structure and ground state.", "r²SCAN leaves the 4f electron of trivalent Ce at the Fermi level, which can make an insulator a metal. A partly filled 4f shell has several states in r²SCAN, and a calculation can end in one that is up to 0.1 eV per atom above the lowest.", "r²SCAN can give a metal moments that are too large, or that the real one lacks, and can choose the wrong order."], "caution": "The crystal's structure or ground state is in some doubt; see the notes after the results.", "structure": {"cell": {"a": 4.223, "b": 11.124, "c": 7.067}, "sites": [["Ce", "4c", 0, 0.0572, 0.25], ["Pt", "4c", 0, 0.7824, 0.25], ["Al", "8f", 0, 0.3348, 0.0577]], "relaxed_in": "r²SCAN", "starting_structure": "a calculated one from the Materials Project"}, "values": {"log_moment_slope_with_log_volume": 0.99, "hydrostatic_bulk_modulus_GPa": 78.9}, "ground_state": {"method": "r²SCAN", "program": "dft", "energy_above_hull_meV_per_atom": 0, "magnetic_order": "antiferromagnetic", "kind_of_order_is_decided_in_this_method": false}, "notes_on_the_results": {"notes": ["With 2% less and more volume (steps of 0.02 in ln V), and the shape and atoms relaxed, in the same magnetic order, the pressure changes by +1.62 and −1.54 GPa, which is a bulk modulus of 78.9 GPa. Each 1% of volume changes a by 0.15%, b by 0.51% and c by 0.34%.", "The integral of the spin density's size, which is 0.31 μB per atom, changes by −2.17% when squeezed and by +1.78% when stretched, so d ln m/d ln V is 0.99.", "The remaining notes are on the crystal's structure and ground state.", "The magnetic order is undecided, since the lowest states are too close to rank with confidence."]}, "run_times": {"this_property": ["r²SCAN relaxation in a fixed cell, 7 runs (16 atoms, 280 k-points, spin-polarised): from 5.5 min to 8.2 min (both of those: 3 steps) on 16 vCPUs (AMD EPYC), summing to 48 min."]}}